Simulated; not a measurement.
{"formula": "C9H9ClN4O", "space_group": "P-1", "property": "refractive index and optical absorption", "method": {"name": "r²SCAN+rVV10 by independent particles, moved to HSE06's gap, without excitons, local fields, phonons or spin–orbit coupling", "program": "dft", "known_error": "In our tests on three crystals of molecules or rare-gas atoms the refractive index was 6 to 9% too high, partly because their relaxed cells are denser than the measured ones."}, "notes": ["Local fields, which are strong in a molecule or a molecular ion, would lower the index most along its bonds, and can halve the birefringence, though they hardly changed a carbonate's.", "The onsets rest on HSE06's gap, which is too narrow in such crystals, and leave out excitons, which lower a real edge and so take back much of that error, or reverse it. In our two tests, that gap lay 0.3 and 0.4 eV above the measured edge of absorption.", "Coordinates of k are in the reciprocal axes of the conventional cell.", "The remaining notes are on the crystal's structure and ground state.", "In a crystal of molecules, the gap in r²SCAN+rVV10 was typically 35 to 45% narrower than by G₀W₀ in our tests."], "structure": {"cell": {"a": 3.844, "b": 11.478, "c": 11.678, "alpha": 116.84, "beta": 91.25, "gamma": 93.46}, "sites": [["C", "2i", 0.0447, 0.1462, 0.3319], ["C", "2i", 0.0568, 0.0858, 0.4193], ["C", "2i", 0.1204, 0.1717, 0.1546], ["C", "2i", 0.1377, 0.5973, 0.8676], ["C", "2i", 0.1569, 0.6147, 0.757], ["C", "2i", 0.2455, 0.4831, 0.865], ["C", "2i", 0.2849, 0.5185, 0.646], ["C", "2i", 0.3757, 0.3883, 0.7545], ["C", "2i", 0.3978, 0.4053, 0.6446], ["H", "2i", 0.0532, 0.8507, 0.4902], ["H", "2i", 0.0361, 0.6709, 0.9537], ["H", "2i", 0.0883, 1.0103, 0.6246], ["H", "2i", 0.1675, 0.9056, 0.0926], ["H", "2i", 0.2306, 0.4674, 0.9494], ["H", "2i", 0.3257, 0.0708, 0.4382], ["H", "2i", 0.292, 0.5327, 0.5608], ["H", "2i", 0.5027, 0.3325, 0.5584], ["H", "2i", 0.4586, 0.0141, 0.8905], ["O", "2i", 0.2116, 0.1537, 0.0478], ["N", "2i", 0.0481, 0.7283, 0.7541], ["N", "2i", 0.0946, 0.7453, 0.645], ["N", "2i", 0.1747, 0.0919, 0.2126], ["N", "2i", 0.3394, 0.9756, 0.1601], ["Cl", "2i", 0.49, 0.7529, 0.2436]], "relaxed_in": "r²SCAN+rVV10", "starting_structure": "a measured one from the Crystallography Open Database"}, "values": {"refractive_index_at_long_wavelengths": 1.8, "electronic_permittivity": 3.24, "refractive_index_at_589_nm": 1.85, "refractive_index_at_589_nm_by_polarisation": {"at 30° from a": 1.53, "at 20° from c": 1.89, "at 22° from b": 2.08}, "birefringence_at_long_wavelengths": 0.483, "birefringence_at_589_nm": 0.55, "abbe_number": 22, "onset_of_direct_absorption_at_1_per_μm_eV": 4.47, "onset_above_band_gap_eV": 0.02, "onset_of_direct_absorption_at_10_per_μm_eV": 4.53, "direct_absorption_at_589_nm_per_μm": 0, "efficiency_of_an_ideal_solar_cell_0.5_μm_thick_by_direct_absorption_percent": 0.0}, "ground_state": {"method": "r²SCAN+rVV10", "program": "dft", "energy_above_hull_meV_per_atom": 288, "magnetic_order": "none"}, "notes_on_the_results": {"notes": ["Every transition is moved up by 0.81 eV, which makes the least direct gap 4.47 eV, as in HSE06. The band gap in HSE06 is 4.45 eV, and without phonons nothing is absorbed between the two.", "The transition across r²SCAN+rVV10's least direct gap, at the zone-boundary point k = (0.5, −0.5, 0.5), is weak: its Kane energy 2|p|²/m is 0.98 eV, as a mean over polarisations. That is summed over the 2 transitions within about 0.03 eV of the lowest. The first transition at that point whose mean Kane energy is 1 eV or more lies 0.39 eV higher. But absorption is strong just above that gap, so the transition across the least direct gap doesn't describe the edge.", "Some polarisation reaches 1 per μm at 4.47 eV, and at 4.77 eV all of them do, a spread of 0.29 eV. The first polarisation lies at 37° from b and the last at 38° from a, 87° apart.", "Up to 11 eV, the mean ε₂, smoothed by 0.1 eV, has 5 peaks, of which the lowest in energy and the most prominent are 5.4 at 4.7 eV, 3.4 at 5.9 eV, 1.4 at 8.3 eV and 2.4 at 10.7 eV.", "The remaining notes are on the crystal's structure and ground state.", "Its volume ends 8% smaller than in the measured structure from which it began. The calculation leaves out thermal and zero-point expansion."]}, "run_times": {"this_property": ["HSE06 single point with band energies (48 atoms, 16 k-points, bands at 5 k-points): 27 s on 16 vCPUs (AMD EPYC).", "r²SCAN+rVV10 single point with independent-particle optics (48 atoms, 48 k-points, 191 bands, k·p interpolation between the k-points): 46 s on 16 vCPUs (AMD EPYC).", "r²SCAN+rVV10 single point with independent-particle optics (48 atoms, 48 k-points, 1 k-point for the optics, 72 empty bands): 28 s on 16 vCPUs (AMD EPYC).", "Together these used 27 vCPU-minutes."]}}